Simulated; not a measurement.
{"formula": "Li2TaNbO6", "space_group": "R3", "property": "refractive index and optical absorption", "method": {"name": "r²SCAN by independent particles, moved to HSE06's gap, without excitons, local fields, phonons or spin–orbit coupling", "program": "dft", "known_error": "In our tests on 54 crystals with direct gaps over 1.2 eV, it missed the refractive index measured below the gap by 3% on average, while Abbe numbers were about a quarter too high, and absorption near the edge was often only half the measured."}, "notes": ["The onsets share the error of HSE06's gap. In our tests on 35 oxides of early transition metals to which it gave over 4 eV, HSE06's gap was always wider than the measured one, mostly an edge of absorption, by 1.0 eV on average.", "The remaining notes are on the crystal's structure and ground state.", "In a wide-gap oxide of Ti, V, Nb, Ta, Mo or W, the gap in r²SCAN is typically 0 to 15% below the measured edge of absorption, by our tests."], "values": {"refractive_index_at_long_wavelengths": 2.13, "electronic_permittivity": 4.53, "refractive_index_at_589_nm": 2.19, "refractive_index_at_589_nm_by_polarisation": {"across c": 2.21, "along c": 2.15}, "birefringence_at_long_wavelengths": 0.055, "birefringence_at_589_nm": 0.06, "abbe_number": 28, "onset_of_direct_absorption_at_1_per_μm_eV": 5.18, "onset_above_band_gap_eV": 0.06, "onset_of_direct_absorption_at_10_per_μm_eV": 5.45, "direct_absorption_at_589_nm_per_μm": 0, "efficiency_of_an_ideal_solar_cell_0.5_μm_thick_by_direct_absorption_percent": 0.0}, "structure": {"cell": {"a": 5.136, "c": 13.84}, "sites": [["Li", "3a", 0, 0, 0], ["Li", "3a", 0, 0, 0.4965], ["Ta", "3a", 0, 0, 0.7152], ["Nb", "3a", 0, 0, 0.2159], ["O", "9b", 0.0456, 0.3437, 0.7814], ["O", "9b", 0.0466, 0.7029, 0.2817]], "relaxed_in": "r²SCAN", "starting_structure": "an ordered model of a disordered alloy, made by putting other elements into a structure from the Materials Project or the Crystallography Open Database and relaxing it with the learned potential PET-OMat"}, "ground_state": {"method": "r²SCAN", "program": "dft", "energy_above_hull_meV_per_atom": 2, "magnetic_order": "none"}, "notes_on_the_results": {"notes": ["Every transition is moved up by 1.05 eV, which makes the least direct gap 5.16 eV, as in HSE06. The band gap in HSE06 is 5.11 eV, and without phonons nothing is absorbed between the two.", "The transition across r²SCAN's least direct gap, at Γ, is weak: its Kane energy 2|p|²/m is 0.37 eV, as a mean over polarisations (0.55 across c and 0.01 along c). Several states lie at each end, and the Kane energy is summed over those at one end. The first transition at that point whose mean Kane energy is 1 eV or more lies 0.77 eV higher.", "The polarisations' onsets lie close together: their spread, from where one reaches 1 per μm to where all do, is 0.06 eV.", "Up to 12 eV, the mean ε₂, smoothed, has peaks of 9.1 at 6.0 eV, 7.3 at 7.4 eV and 5.6 at 10.3 eV.", "Spin–orbit coupling, which is left out, narrows the band gap by 0.06 eV, but hardly changes the least direct one."]}, "run_times": {"this_property": ["HSE06 single point with band energies (10 atoms, 4×4×4 k-mesh, bands at 6 k-points): 14 s on 16 vCPUs (AMD EPYC).", "r²SCAN single point with independent-particle optics, 2 runs (10 atoms, 196 k-points): 11 s (1 k-point for the optics, 27 empty bands) and 88 s (36 empty bands) on 4 vCPUs (AMD EPYC).", "Together these used 10 vCPU-minutes."]}}